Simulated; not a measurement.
{"formula": "La4FeZn3", "space_group": "P4/mmm", "property": "Bader charges", "method": {"name": "r²SCAN, with Bader's analysis of the density", "program": "our DFT code", "known_error": "In our tests on over 100 crystals, our DFT code's and VASP's mean charges of an element differed by 0.01 e in the median, and by about 0.3 e at most, in perchlorates, where our DFT code's match a calculation with all the electrons."}, "notes": ["Sites are numbered by element in the order of the structure's list, and are given only where an element's atoms differ by 0.05 e or more.", "A Bader charge is not an oxidation state: in a salt it's usually smaller, and in an alloy it also counts how the atoms share the space.", "Our own script averages the atoms' charges, and gives any maximum of the density on a bond between two like atoms of a non-metal or metalloid to those atoms.", "Electrons between the atoms, as in an electride, count as an atom's unless the density has a maximum there.", "The remaining notes are on the crystal's structure and ground state.", "r²SCAN puts the magnetic metals Cr, Fe and Co too low in energy beside many of their compounds, so one that has been made can seem unstable, most of all where that element is among its competing phases.", "r²SCAN can give a metal moments that are too large, or that the real one lacks, and can choose the wrong order."], "caution": "The crystal's structure or ground state is in some doubt; see the notes after the results.", "structure": {"cell": {"a": 3.729, "c": 14.996}, "sites": [["La", "2g", 0, 0, 0.1191], ["La", "2g", 0, 0, 0.3735], ["Fe", "1c", 0.5, 0.5, 0], ["Zn", "1d", 0.5, 0.5, 0.5], ["Zn", "2h", 0.5, 0.5, 0.2474]], "relaxed_in": "r²SCAN", "starting_structure": "a guess, made by putting other elements into a known structure and scaling its cell"}, "values": {"mean_charges_e": {"La": 1.09, "Fe": -1.11, "Zn": -1.08}, "charges_of_unlike_sites_e": {"La1": 1.06, "La2": 1.11}, "mean_basin_volumes_Å3": {"La": 25.5, "Fe": 26.1, "Zn": 26.9}}, "ground_state": {"method": "r²SCAN", "program": "our DFT code", "energy_above_hull_meV_per_atom": 114, "magnetic_order": "ferromagnetic", "kind_of_order_is_decided_in_this_method": false}, "notes_on_the_results": {"notes": ["The remaining notes are on the crystal's structure and ground state.", "The magnetic order is undecided, since the lowest states are too close to rank with confidence."]}, "run_times": {"this_property": ["Our DFT code, r²SCAN single point with Bader charges (8 atoms, 484 k-points, spin-polarised): 1.9 min on 4 vCPUs (AMD EPYC)."]}}